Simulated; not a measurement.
{"formula": "YPO4", "space_group": "I4_1/amd", "property": "Raman spectrum", "method": {"name": "harmonic modes at Γ, from force constants, Born charges and Raman tensors by perturbation theory in r²SCAN, with Placzek's formula for a powder's areas at 532 nm and 300 K, off resonance", "program": "The DFT code, with our own scripts for the modes, their symmetries and their areas", "known_error": "In our tests on 40 insulators, half of 110 measured Raman lines were met within 1.4%, and nine in ten within 7%; the line of largest area was the one that is measured strongest in 8 of 10 crystals (whose spectra we took from memory), and no efficiency was set against a measured one."}, "notes": ["Strongest means of largest area. Widths aren't calculated, and a narrow line may stand taller.", "Only a few kinds of bond are examined in naming a mode's motion, so it may also stretch others.", "The remaining notes are on the crystal's structure and ground state.", "The gap in r²SCAN is typically 20 to 30% too narrow, by our tests."], "caution": "Some of these results are doubtful; see the notes after them.", "values": {"lines_allowed_by_symmetry": 12, "strongest_line_cm-1": 994, "strongest_line_percent_of_area": 27, "strongest_line_efficiency_1e-9_per_cm_per_sr": 50, "total_efficiency_1e-9_per_cm_per_sr": 190, "lines": [{"frequency_cm-1": 154, "symmetry": "Eg", "area_percent_of_strongest": 7, "kinetic_energy_and_motion": "O 52%, Y 30%, P 18%"}, {"frequency_cm-1": 183, "symmetry": "B1g", "area_percent_of_strongest": 12, "kinetic_energy_and_motion": "Y 84%"}, {"frequency_cm-1": 206, "symmetry": "Eg", "area_percent_of_strongest": 1, "kinetic_energy_and_motion": "Y 57%, O 43%"}, {"frequency_cm-1": 294, "symmetry": "Eg", "area_percent_of_strongest": 74, "kinetic_energy_and_motion": "O 69%, P 20%; stretches Y–O"}, {"frequency_cm-1": 310, "symmetry": "B1g", "area_percent_of_strongest": "<1", "kinetic_energy_and_motion": "O 60%, P 24%, Y 16%; shifts PO₄ groups"}, {"frequency_cm-1": 327, "symmetry": "B2g", "area_percent_of_strongest": 6, "kinetic_energy_and_motion": "O 100%; bends PO₄ groups"}, {"frequency_cm-1": 481, "symmetry": "A1g", "area_percent_of_strongest": 52, "kinetic_energy_and_motion": "O 100%; bends PO₄ groups"}, {"frequency_cm-1": 572, "symmetry": "Eg", "area_percent_of_strongest": 5, "kinetic_energy_and_motion": "O 78%, P 21%; bends PO₄ groups"}, {"frequency_cm-1": 650, "symmetry": "B1g", "area_percent_of_strongest": 3, "kinetic_energy_and_motion": "O 71%, P 29%; bends PO₄ groups"}, {"frequency_cm-1": 994, "symmetry": "A1g", "area_percent_of_strongest": 100, "kinetic_energy_and_motion": "O 100%; stretches P–O symmetrically"}, {"frequency_cm-1": 1019, "symmetry": "Eg", "area_percent_of_strongest": 16, "kinetic_energy_and_motion": "O 59%, P 41%; stretches P–O antisymmetrically"}, {"frequency_cm-1": 1055, "symmetry": "B1g", "area_percent_of_strongest": 98, "kinetic_energy_and_motion": "O 60%, P 40%; stretches P–O antisymmetrically"}], "optical_modes_by_where_symmetry_allows_them": {"Raman": "2A1g + 4B1g + B2g + 5Eg", "infrared": "3A2u + 4Eu", "neither Raman nor infrared": "A1u + A2g + B1u + 2B2u"}, "mean_electronic_permittivity": 3.12}, "structure": {"origin_choice": 2, "cell": {"a": 6.904, "c": 6.026}, "sites": [["Y", "4a", 0, 0.75, 0.125], ["P", "4b", 0, 0.25, 0.375], ["O", "16h", 0, 0.0754, 0.2157]], "relaxed_in": "r²SCAN", "starting_structure": "a measured one from the Crystallography Open Database"}, "measured": ["The measured highest Raman-active phonon that isn't an LO mode is 1058 cm⁻¹, by Raman scattering (quoted by Errandonea et al., arXiv:1201.5249, 2012).", "A measured frequency includes anharmonicity, which a harmonic one leaves out, and a mode that the measurement doesn't see can lie higher."], "ground_state": {"method": "r²SCAN", "program": "dft", "energy_above_hull_meV_per_atom": 0, "magnetic_order": "none"}, "notes_on_the_results": {"notes": ["This crystal's measured lines, matched by symmetry and order, are as quoted by Errandonea et al. (arXiv:1201.5249).", "The line at 1055 cm⁻¹ is 98% as strong as the strongest, so a small error could make them change places.", "In the vibration at 994 cm⁻¹, with the largest move of an atom taken as 0.1 Å, the first-order changes of length include +0.10 Å for P–O (1.54 Å long) and −0.09 to −0.01 Å for Y–O (2.31 to 2.38 Å long, and changing most at 2.31).", "A separate calculation of its harmonic spectrum, by frozen waves, found no imaginary mode at its own wavevectors.", "The remaining notes are on the crystal's structure and ground state.", "Learned potentials relaxed some other structures of this formula and put them higher, and DFT didn't calculate them, so one may still be lower."]}, "run_times": {"this_property": ["r²SCAN DFPT Γ-point phonons, permittivity and Born charges with their ground state (12 atoms, 4×4×4 k-mesh, further k-points of its own for the field's response): 24 s on 16 vCPUs (Intel Xeon).", "r²SCAN DFPT Raman tensors and χ⁽²⁾ with their ground state (12 atoms, 3×3×3 k-mesh, further k-points of its own for the field's response): 18 s on 16 vCPUs (AMD EPYC).", "Together these used 11 vCPU-minutes."]}}